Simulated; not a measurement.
{"formula": "NiAlCr4S8", "space_group": "F-43m", "property": "lattice thermal conductivity", "of": {"temperature_K": 600}, "method": {"name": "the phonons' Boltzmann equation with three-phonon, four-phonon and isotope scattering but none by spins, and wave-like tunnelling between branches, on forces from r²SCAN", "program": "The DFT code, phono3py 4.13 and FourPhonon 1.3, with our own scripts for the force constants", "known_error": "In our test of r²SCAN near 300 K on 44 crystals that are bonded in three dimensions, it lay typically 13% above single crystals' measured values and 50% above polycrystals', and one in ten was off by a factor of 2. None of those was a metal or a magnet, or held hydrogen."}, "notes": ["The crystal is taken as perfectly ordered, and any mixing of its elements on one kind of site, as in a solid solution, would usually lower the conductivity, and greatly if their masses differ widely.", "The conductivity is a mean over directions, for the perfect lattice as it is at 0 K, whether or not that survives to this temperature.", "The force constants were fitted to the forces in 28 randomly displaced supercells, with Born charges found by perturbation theory with PBEsol+U, on the crystal as relaxed in that, with a U of 2.8 eV on Cr and 6.2 eV on Ni.", "The strongest bonds set the cubic forces' share, which says little of a loosely held atom.", "The carriers' medians are weighted by the heat that each mode carries, and that of the free path needn't be the product of the other two. These medians follow whichever modes still carry the heat, so more scattering can raise them.", "Branches are counted from the lowest at each wavevector.", "The phonons' mesh has 729 wavevectors, and a listed mode's share of the heat is that of all its equivalent wavevectors together. The modes nearest Γ also stand for the longer waves that the mesh misses, so their shares, and those of the lowest frequencies, depend on the mesh.", "Tunnelling between branches is in the conductivity, and is left out of the shares of the heat and of the medians.", "An element's sites are numbered in the order in which the structure lists them.", "The heat capacity and the diffusivity too are the vibrations' alone.", "Wavevectors q are in the reciprocal axes of the conventional cell.", "The remaining notes are on the crystal's structure and ground state.", "r²SCAN's large moments can open a gap in a chalcogenide or pnictide of Fe, Co or Ni that is really a metal, as FeSe is, though a real gap may also be over twice as wide.", "r²SCAN can choose the wrong magnetic order, or give one to a crystal that really has none."], "caution": "The crystal's structure or ground state is in some doubt; see the notes after the results.", "structure": {"cell": {"a": 9.886}, "sites": [["Ni", "4a", 0, 0, 0], ["Al", "4c", 0.25, 0.25, 0.25], ["Cr", "16e", 0.6303, 0.6303, 0.6303], ["S", "16e", 0.3828, 0.3828, 0.3828], ["S", "16e", 0.8699, 0.8699, 0.8699]], "relaxed_in": "r²SCAN", "starting_structure": "a guess, made by putting other elements into another crystal's structure, and relaxing or resizing it with learned potentials"}, "values": {"conductivity_W_per_m_K": 6.2, "isotopically_pure_conductivity_W_per_m_K": 6.3, "conductivity_in_100_nm_grains_W_per_m_K": 3.9, "frequency_below_which_heat_is_carried_in_100_nm_grains_cm-1": {"50%": 78, "90%": 186}, "percent_of_heat_by_the_lowest_three_branches_in_100_nm_grains": 77, "lattice_thermal_diffusivity_mm2_per_s": 2.7, "isochoric_heat_capacity_MJ_per_m3_K": 2.31, "heat_carriers": {"median_free_path_nm": 53, "median_speed_km_per_s": 3.3, "median_lifetime_ps": 12, "percent_of_heat_capacity_that_carries_half_the_heat": 0.71}, "frequency_below_which_heat_is_carried_cm-1": {"50%": 62, "90%": 145}, "percent_of_heat_by_frequency_cm-1": {"0 to 25": 8, "25 to 50": 32, "50 to 75": 19, "75 to 100": 21, "100 to 125": 7, "125 to 150": 4, "150 to 175": 2, "175 to 200": 2, "200 to 225": 2, "over 225": 3}, "percent_of_heat_by_branch": {"1": 27, "2": 32, "3": 27, "4": 2, "5": 2, "6": 1, "7 to 42": 10}, "modes_that_carry_the_most_heat": [{"branch": 3, "at": "q = (1/9, 1/9, 1/9)", "equivalent_wavevectors": 8, "frequency_cm-1": 42, "speed_km_per_s": 6.4, "lifetime_ps": 35, "percent_of_heat": 8.2}, {"branch": 1, "at": "q = (1/9, 1/9, 1/9)", "equivalent_wavevectors": 8, "frequency_cm-1": 22, "speed_km_per_s": 3.3, "lifetime_ps": 66, "percent_of_heat": 4.2}, {"branch": 2, "at": "q = (1/9, 1/9, 1/9)", "equivalent_wavevectors": 8, "frequency_cm-1": 22, "speed_km_per_s": 3.3, "lifetime_ps": 66, "percent_of_heat": 4.2}, {"branch": 1, "at": "q = (1/3, 1/9, 1/9)", "equivalent_wavevectors": 24, "frequency_cm-1": 43, "speed_km_per_s": 3.3, "lifetime_ps": 29, "percent_of_heat": 3.8}, {"branch": 3, "at": "q = (1/3, 1/9, 1/9)", "equivalent_wavevectors": 24, "frequency_cm-1": 77, "speed_km_per_s": 5.7, "lifetime_ps": 9.5, "percent_of_heat": 3.7}, {"branch": 3, "at": "q = (2/9, 0, 0)", "equivalent_wavevectors": 6, "frequency_cm-1": 47, "speed_km_per_s": 6.1, "lifetime_ps": 24, "percent_of_heat": 3.5}, {"branch": 2, "at": "q = (2/9, 2/9, 0)", "equivalent_wavevectors": 12, "frequency_cm-1": 37, "speed_km_per_s": 3.5, "lifetime_ps": 41, "percent_of_heat": 3.4}, {"branch": 2, "at": "q = (1/3, 1/9, 1/9)", "equivalent_wavevectors": 24, "frequency_cm-1": 43, "speed_km_per_s": 3.5, "lifetime_ps": 22, "percent_of_heat": 3.2}], "heat_capacity_weighted_anharmonic_linewidth_percent_of_frequency": 1.5, "cubic_forces_at_classical_thermal_displacements_percent_of_harmonic": 24, "four_phonon_percent_of_heat_carrying_phonons_scattering": 12, "tunnelling_percent_of_conductivity": 4}, "ground_state": {"method": "r²SCAN", "program": "dft", "energy_above_hull_meV_per_atom": 0, "magnetic_order": "antiferromagnetic"}, "notes_on_the_results": {"notes": ["The forces are those of the antiferromagnetic state that was calculated, at 0 K. Its spins then have less symmetry than the crystal, so the fit averages the force constants over their domains, and misses the harmonic forces by 7.8%. Heat that the spins carry is left out, and so is their scattering of phonons. That scattering would lower the lattice's part, above all where the spins are disordered. In our test at 300 K, MnF₂, MnO and MnTe, and NiO and Fe₂O₃ with a U, came out at 0.7 to 1.4 times their measured conductivities, but Cr₂O₃ at 3.4 times.", "The conductivity would be 14% higher without four-phonon scattering, and unchanged in the relaxation-time approximation.", "Our own correction for the longest sound waves, which phono3py's mesh samples poorly, gives 13% of the conductivity.", "The grains' walls are taken to scatter every phonon. The conductivity in grains includes 0.27 W/(m K) of tunnelling, which was calculated again with the walls' scattering added to the modes' widths.", "Tunnelling isn't calculated again for the mean values without four-phonon scattering and with one isotope of each element, but is held at 0.27 W/(m K).", "By the fitted force constants, the lowest optical mode at Γ is 140 cm⁻¹, with 46% of its kinetic energy on Ni, 27% on Cr and 26% on S (15% on S2 and 11% on S1); and the lowest mode of the waves that double the cell, at L, is 79 cm⁻¹, moving the atoms mostly across the wavevector, with 45% of its kinetic energy on S (26% on S2 and 19% on S1), 43% on Cr and 11% on Ni. A mode can be low because its atoms are heavy, so these shares needn't show which atom is held most loosely.", "A separate calculation of its harmonic spectrum, by frozen waves, found no imaginary mode at its own wavevectors.", "The remaining notes are on the crystal's structure and ground state.", "In its magnetic order, a distortion strains the crystal by up to 1.9% and shifts atoms by up to 0.08 Å, which is averaged out in the structure that is given."]}, "run_times": {"this_property": ["Drawing of randomly displaced supercells: 2 s on 4 vCPUs (Intel Xeon).", "r²SCAN single point, 32 runs (spin-polarised): from 41 s (84 atoms, 4 k-points) to 12 min (140 atoms, 12 k-points) on 16 vCPUs (AMD EPYC), summing to 87 min.", "PBEsol+U single point, 2 runs (28 atoms, 36 k-points, spin-polarised): 25 to 27 s each on 4 vCPUs (AMD EPYC).", "PBEsol+U single point (28 atoms, 96 k-points, spin-polarised): 21 s on 16 vCPUs (AMD EPYC).", "PBEsol+U search for the lowest filling of the orbitals (28 atoms, 8 k-points, spin-polarised, light settings): 89 s on 4 vCPUs (AMD EPYC).", "PBEsol+U relaxation (28 atoms, 36 k-points, spin-polarised, 6 steps): 18 s on 16 vCPUs (AMD EPYC).", "PBEsol+U single point with band energies, 6 runs (28 atoms, 96 k-points, spin-polarised): from 17 s (bands at 3 k-points) to 40 s (bands at 33 k-points) on 16 vCPUs (AMD EPYC), summing to 2.5 min.", "PBEsol+U DFPT permittivity and Born charges with their ground state (28 atoms, 64 k-points, 240-point k-mesh for the field's response in a reduced basis, spin-polarised): 10 min on 32 vCPUs (Intel Xeon).", "phono3py and FourPhonon, phonon Boltzmann transport with three-phonon scattering and randomly sampled four-phonon processes, after a fit of force constants to given forces (14 atoms, 729 three-phonon q-points): 1.7 min on 16 vCPUs (AMD EPYC).", "Together these used 30 vCPU-hours."]}}